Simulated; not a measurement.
{"formula": "Si3N4", "space_group": "P31c", "property": "a dopant's or impurity's charge states, levels and formation energy", "of": {"defect": "Au on Si's site", "site": ["Si", "6c", 0.082, 0.5124, 0]}, "series": ["Guests on Si's site in Si3N4 (P31c)", "Au on Si's site in different crystals"], "results": {"r²SCAN": {"method": {"name": "r²SCAN supercell at one k-point, searched from several starting structures in PBEsol, corrected for its size, and set against HSE06's band edges, with the energies of the states that are stable or nearly so from a larger supercell of 168 atoms", "program": "VASP 6.6.1 for the supercells and the alignment of the band edges, and our DFT code for the host's permittivities, gap in HSE06 and competing phases, with our own scripts for the search, the relaxations and the size correction", "known_error": "As it's run here, against 33 measured levels of 4d and 5d metals on a site (21 in Si or Ge), this method was 0.18 eV off on average, or 14% of the gap (35% at worst), and mostly too high, where guessing mid-gap is 26% off. Any that it didn't find in the gap (5) count as at its edge. That passed our mark. The tests of the method as it's run here weren't blind: the calculation, and our rules for which values count, were refined after results on those cases had been seen, though nothing was fitted to them. Formation energies were checked only for 8 interstitial 3d metals in Si, and were 0.43 eV (16%) from measured ones on average, and mostly too low.", "formation_energies": "They are VASP's, all lowered by 0.06 eV, which is our DFT code's difference from it on single points at a charge of −2, each with its own elements. That is because VASP's PAW files here are lighter."}, "values": {"host_band_gap_in_HSE06_eV": 6.13, "stable_charges": [2, 1, 0, -1, -2, -3], "transition_levels": [{"charges": "+2/+1", "above_valence_band_eV": 0.2, "below_conduction_band_eV": 5.94}, {"charges": "+1/0", "above_valence_band_eV": 0.94, "below_conduction_band_eV": 5.19}, {"charges": "0/-1", "above_valence_band_eV": 2.02, "below_conduction_band_eV": 4.11}, {"charges": "-1/-2", "above_valence_band_eV": 2.87, "below_conduction_band_eV": 3.26}, {"charges": "-2/-3", "above_valence_band_eV": 3.69, "below_conduction_band_eV": 2.44}], "formation_energy_with_fermi_level_at_valence_band_top_eV": {"+3": 7.81, "+2": 7.5, "+1": 7.7, "0": 8.64, "-1": 10.66, "-2": 13.53, "-3": 17.22}, "formation_energy_with_fermi_level_in_mid_gap_eV": 7.39, "growth_for_these_energies": {"favours_the_defect": "most", "chemical_potentials_from_elements_at_0_K_eV": {"Au": 0.0, "Si": -1.6}, "in_equilibrium_with": ["elemental Au", "N₂ gas at 1000 K and 1 bar"]}, "unpaired_electrons": {"+2": 1, "+1": null, "0": 1, "-1": null, "-2": 1, "-3": 0}, "capture_of_a_carrier": {"charge_before": -1, "captures": "electron", "zero_phonon_line_eV": 3.26, "relaxation_energy_eV": 0.66, "mean_phonon_energy_meV": 89, "huang_rhys_factor": null, "classical_barrier_to_nonradiative_capture_eV": 2.54, "emission_peak_if_radiative_eV": 2.6, "emission_width_at_300_K_eV": 0.59}}, "bader_charges": {"method": "Bader's partition of r²SCAN's density in our DFT code, on VASP's structures and spins, in units of e. They are usually much smaller than formal charges.", "by_the_cell's_charge": {"+2": {"guest": 1.17, "atom_that_it_replaces": 3.21, "nearest_neighbours": [{"element": "N", "count": 4, "mean_charge": -1.72, "in_the_perfect_crystal": -2.41}]}, "+1": {"guest": 1.12, "atom_that_it_replaces": 3.21, "nearest_neighbours": [{"element": "N", "count": 4, "mean_charge": -1.83, "in_the_perfect_crystal": -2.41}]}, "0": {"guest": 0.98, "atom_that_it_replaces": 3.21, "nearest_neighbours": [{"element": "N", "count": 5, "mean_charge": -1.99, "in_the_perfect_crystal": -2.41}]}, "−1": {"guest": 0.75, "atom_that_it_replaces": 3.21, "nearest_neighbours": [{"element": "N", "count": 4, "mean_charge": -2.02, "in_the_perfect_crystal": -2.41}]}, "−2": {"guest": 0.55, "atom_that_it_replaces": 3.21, "nearest_neighbours": [{"element": "N", "count": 4, "mean_charge": -2.13, "in_the_perfect_crystal": -2.41}]}, "−3": {"guest": 0.25, "atom_that_it_replaces": 3.21, "nearest_neighbours": [{"element": "N", "count": 3, "mean_charge": -2.2, "in_the_perfect_crystal": -2.41}]}}}, "second_code": {"method": "Our DFT code repeated the stable states in r²SCAN as single points on VASP's structures and spins, with its own PAW files and its own energies of the elements. It then searched each for a lower electronic state, with the spin free and the atoms held. The structures, the band edges, any change in a larger supercell and any hydrogen-like estimate are taken from the first calculation, so those aren't checked.", "levels_above_valence_band": {"(+2/+1)": {"VASP_eV": 0.2, "dft_eV": 0.2, "difference_as_percent_of_the_gap": 0.1}, "(+1/0)": {"VASP_eV": 0.94, "dft_eV": 0.93, "difference_as_percent_of_the_gap": -0.1}, "(0/−1)": {"VASP_eV": 2.02, "dft_eV": 2.03, "difference_as_percent_of_the_gap": 0.2}, "(−1/−2)": {"VASP_eV": 2.87, "dft_eV": 2.85, "difference_as_percent_of_the_gap": -0.3}, "(−2/−3)": {"VASP_eV": 3.69, "dft_eV": 3.67, "difference_as_percent_of_the_gap": -0.5}}, "formation_energy_from_the_elements_in_mid_gap": {"VASP_eV": 9.05, "dft_eV": 8.99, "difference_as_percent": -0.7}, "search_by_charge": {"+2": "It found no state more than 0.05 eV lower.", "+1": "It found no state more than 0.05 eV lower.", "0": "It found no state more than 0.05 eV lower.", "−1": "It found no state more than 0.05 eV lower.", "−2": "It found no state more than 0.05 eV lower.", "−3": "It found no state more than 0.05 eV lower."}}, "g0w0": {"method": "Our DFT code ran G₀W₀ from r²SCAN, without spin–orbit coupling, on the host's own cell, with a k-mesh of 3×2×2, and on the defect's closed shells, with the supercell's 84 sites and one k-point. A closed shell's quasiparticle gives the level with the atoms held, and our own code corrects that for the cell's size, taking its charge as a point. VASP's energy of the relaxation that follows is added where an electron leaves, and subtracted where one arrives. A level that takes several electrons at once is the mean of its steps. These levels weren't converged in the cell's size or checked against measurements, and a d or f level can depend strongly on the functional from which G₀W₀ starts.", "host's_gap_eV": 6.94, "levels": {"(+2/+1)": {"r²SCAN's_level_as_percent_of_HSE06's_gap": 3, "doubt": "Our DFT code warned of this quasiparticle, or it mixes several of r²SCAN's orbitals.", "G₀W₀'s_level_above_its_valence_band_eV": 0.27, "as_percent_of_its_gap": 4, "steps": [{"from_charge": 1, "to_charge": 2, "G₀W₀'s_level_with_the_atoms_held_eV": -0.07, "r²SCAN's_relaxation_energy_eV": 0.27, "change_in_a_larger_supercell_eV": 0.07}]}, "(+1/0)": {"r²SCAN's_level_as_percent_of_HSE06's_gap": 15, "G₀W₀'s_level_above_its_valence_band_eV": 0.94, "as_percent_of_its_gap": 14, "steps": [{"from_charge": 1, "to_charge": 0, "G₀W₀'s_level_with_the_atoms_held_eV": 1.49, "r²SCAN's_relaxation_energy_eV": 0.54, "change_in_a_larger_supercell_eV": -0.01}]}, "(−2/−3)": {"r²SCAN's_level_as_percent_of_HSE06's_gap": 60, "G₀W₀'s_level_above_its_valence_band_eV": 3.78, "as_percent_of_its_gap": 54, "steps": [{"from_charge": -3, "to_charge": -2, "G₀W₀'s_level_with_the_atoms_held_eV": 3.03, "r²SCAN's_relaxation_energy_eV": 0.8, "change_in_a_larger_supercell_eV": -0.05}]}}}}, "HSE06": {"method": {"name": "HSE06 supercell at one k-point, with the atoms relaxed from where r²SCAN left them after a search in PBEsol, and also from where the other hybrid did, and from its own state with a further hole, and corrected for its size, with r²SCAN's changes of energy in a larger supercell of 168 atoms", "program": "Our DFT code, after the semilocal runs in VASP 6.6.1, with our own scripts for the search, the relaxations and the size correction", "known_error": "As it's run here, against 33 measured levels of 4d and 5d metals on a site (21 in Si or Ge), this method was 0.12 eV off on average, or 10% of the gap (32% at worst), and mostly too high, where guessing mid-gap is 26% off. Any that it didn't find in the gap (6) count as at its edge. That passed our mark. The tests of the method as it's run here weren't blind: the calculation, and our rules for which values count, were refined after results on those cases had been seen, though nothing was fitted to them."}, "values": {"host_band_gap_eV": 6.13, "stable_charges": [3, 1, 0, -1, -2, -3], "transition_levels": [{"charges": "+3/+1", "above_valence_band_eV": 0.35, "below_conduction_band_eV": 5.78}, {"charges": "+1/0", "above_valence_band_eV": 0.58, "below_conduction_band_eV": 5.55}, {"charges": "0/-1", "above_valence_band_eV": 1.73, "below_conduction_band_eV": 4.4}, {"charges": "-1/-2", "above_valence_band_eV": 2.74, "below_conduction_band_eV": 3.4}, {"charges": "-2/-3", "above_valence_band_eV": 3.57, "below_conduction_band_eV": 2.56}], "capture_of_a_carrier": {"charge_before": -1, "captures": "electron", "zero_phonon_line_eV": 3.4, "relaxation_energy_eV": 1.43, "mean_phonon_energy_meV": 69, "huang_rhys_factor": null, "classical_barrier_to_nonradiative_capture_eV": 0.67, "emission_peak_if_radiative_eV": 1.96, "emission_width_at_300_K_eV": 0.79}}}, "DD-RSH-CAM": {"method": {"name": "DD-RSH-CAM supercell at one k-point, with the atoms relaxed from where r²SCAN left them after a search in PBEsol, and also from where the other hybrid did, and from its own state with a further hole, and corrected for its size, with r²SCAN's changes of energy in a larger supercell of 168 atoms", "program": "Our DFT code, after the semilocal runs in VASP 6.6.1, with our own scripts for the search, the relaxations and the size correction", "known_error": "As it's run here, against 31 measured levels of 4d and 5d metals on a site (21 in Si or Ge), this method was 0.17 eV off on average, or 13% of the gap (32% at worst), and mostly too high, where guessing mid-gap is 25% off. Any that it didn't find in the gap (6) count as at its edge. That passed our mark. It gave no value for 2 more. The tests of the method as it's run here weren't blind: the calculation, and our rules for which values count, were refined after results on those cases had been seen, though nothing was fitted to them."}, "values": {"host_band_gap_eV": 7.26, "stable_charges": [3, 0, -1, -2, -3], "further_charges_may_be_stable": true, "transition_levels": [{"charges": "+3/0", "above_valence_band_eV": 1.21, "below_conduction_band_eV": 6.05}, {"charges": "0/-1", "above_valence_band_eV": 2.28, "below_conduction_band_eV": 4.98}, {"charges": "-1/-2", "above_valence_band_eV": 3.19, "below_conduction_band_eV": 4.07}, {"charges": "-2/-3", "above_valence_band_eV": 4.25, "below_conduction_band_eV": 3.01}], "capture_of_a_carrier": {"charge_before": -1, "captures": "electron", "zero_phonon_line_eV": 4.07, "relaxation_energy_eV": 0.81, "mean_phonon_energy_meV": 88, "huang_rhys_factor": null, "classical_barrier_to_nonradiative_capture_eV": 3.26, "emission_peak_if_radiative_eV": 3.26, "emission_width_at_300_K_eV": 0.65}}}}, "agreement": "The functionals r²SCAN, HSE06 and DD-RSH-CAM agree that this defect can turn positive (a donor level) or negative (an acceptor level), but not on its charges: in r²SCAN it is stable at a charge of +2, +1, 0, −1, −2 and −3; in HSE06 at +3, +1, 0, −1, −2 and −3; in DD-RSH-CAM at +3, 0, −1, −2 and −3. A level counts here however deep it is, and needn't dope the crystal. Further charges may be stable in DD-RSH-CAM. Of the levels that can be compared, (+1/0) differs most: r²SCAN and HSE06 put it 15% and 9% of the way up their gaps, and differ by 6% of the gap. These results aren't independent: the hybrids start from r²SCAN's structures and spins, from each other's, or from their own with a further hole, and try no other charge, and r²SCAN takes HSE06's band edges. At a charge of −1 the two hybrids ended in different structures. Each tried the other's only where its notes say so, and no value of r²SCAN's comes from either. At a charge of −1 their spins differ, with a net moment of 2 μB in r²SCAN, 0 μB in HSE06 and 2 μB in DD-RSH-CAM.", "formation_energy_from_the_elements_in_mid_gap": {"about": "The guest comes from its element at 0 K, and any atom that it replaces returns to its own, so no compound limits their chemical potentials. The Fermi level is in the middle of HSE06's gap, and each method has its own lowest charge there. The elements have r²SCAN's structures and magnetic orders in each method, but for weak moments and moves worth under 0.05 eV, and any change that r²SCAN found in a larger supercell is added in each, unless the notes on HSE06 say otherwise. Unless it's noted otherwise, the r²SCAN and rev-vdW-DF2 values are VASP's, shifted by our DFT code's difference from it on single points in r²SCAN. The HSE06 value comes from the same code and supercells as its levels, with no dispersion forces. The rev-vdW-DF2 value comes from single points in VASP on r²SCAN's structures and spins, at each charge within 0.5 eV of the lowest in r²SCAN. HSE06's and rev-vdW-DF2's formation energies haven't been checked against measurements.", "r²SCAN": {"program": "VASP, shifted towards our DFT code", "charge": -2, "energy_eV": 8.99}, "HSE06": {"program": "our DFT code", "charge": -2, "energy_eV": 8.92, "by_charge_with_fermi_level_at_valence_band_top_eV": {"+3": 9.31, "+1": 10.01, "0": 10.59, "−1": 12.31, "−2": 15.05, "−3": 18.63}}, "rev-vdW-DF2": {"program": "VASP, shifted towards our DFT code", "charge": -2, "energy_eV": 8.57}, "agreement": {"on_the_sign": "they agree", "spread_eV": 0.42, "spread_as_percent_of_the_mean_size": 5}}, "explaining_quantities": {"about": "These are for the first supercell, and the charges that came out stable, except those whose energy is only an estimate. Each functional relaxes from the last one's structure, and stops once it's predicted to gain under 8 meV more (16 in r²SCAN, after its first step), so distances may be a few hundredths of an Å off its own minimum, or still the last one's. One k-point can split bonds that should be equal, by as much as 6% for a soft centre in a narrow gap, and so a splitting of that size doesn't show a real distortion. A guest's move off its site may be false too. Orbitals are Kohn–Sham ones at the supercell's one k-point, which misses the band edges, and count from that functional's own valence-band top with no correction for the cell's charge, so they aren't transition levels. The nearest atoms needn't all be bonded.", "host_band_edges_on_r²SCAN's_structure_with_the_mean_potentials_aligned": {"r²SCAN": {"valence_band_top_eV": 0.0, "conduction_band_bottom_eV": 5.33}, "HSE06": {"valence_band_top_eV": -0.71, "conduction_band_bottom_eV": 5.42}}, "host_static_permittivity_in_r²SCAN_principal_values": [7.6, 7.8, 7.8], "r²SCAN": {"moments_and_shares": "within VASP's atomic spheres", "nearest_atoms_of_the_replaced_atom_Å": {"N": [1.73, 1.74, 1.74, 1.75]}, "by_charge": {"+2": {"nearest_atoms_Å": {"N": [1.91, 2.0, 2.04, 2.05, 2.33]}, "guest_off_its_site_Å": 0.32, "largest_move_of_a_host_atom_Å": 0.36, "the_cell's_moment_μB": 1, "moment_on_the_guest_μB": 0.2, "highest_filled_orbital": {"eV": -0.21, "percent_on_the_guest": 1}, "lowest_empty_orbital": {"eV": 0.07, "percent_on_the_guest": 27}}, "+1": {"is_settled": false, "nearest_atoms_Å": {"N": [1.9, 2.01, 2.06, 2.08, 2.33]}, "guest_off_its_site_Å": 0.35, "largest_move_of_a_host_atom_Å": 0.4, "the_cell's_moment_μB": 0, "highest_filled_orbital": {"eV": 0.02, "percent_on_the_guest": 25}, "lowest_empty_orbital": {"eV": 0.52, "percent_on_the_guest": 36}}, "0": {"nearest_atoms_Å": {"N": [2.0, 2.05, 2.05, 2.13, 2.28]}, "guest_off_its_site_Å": 0.34, "largest_move_of_a_host_atom_Å": 0.5, "the_cell's_moment_μB": 1, "moment_on_the_guest_μB": 0.27, "highest_filled_orbital": {"eV": 0.43, "percent_on_the_guest": 32}, "lowest_empty_orbital": {"eV": 1.18, "percent_on_the_guest": 38}}, "-1": {"is_settled": false, "nearest_atoms_Å": {"N": [1.98, 2.05, 2.12, 2.23]}, "guest_off_its_site_Å": 0.41, "largest_move_of_a_host_atom_Å": 0.49, "the_cell's_moment_μB": 2, "moment_on_the_guest_μB": 0.63, "highest_filled_orbital": {"eV": 0.8, "percent_on_the_guest": 42}, "lowest_empty_orbital": {"eV": 1.64, "percent_on_the_guest": 48}}, "-2": {"nearest_atoms_Å": {"N": [2.02, 2.04, 2.23, 2.24]}, "guest_off_its_site_Å": 0.44, "largest_move_of_a_host_atom_Å": 0.61, "the_cell's_moment_μB": 1, "moment_on_the_guest_μB": 0.36, "highest_filled_orbital": {"eV": 1.48, "percent_on_the_guest": 48}, "lowest_empty_orbital": {"eV": 2.24, "percent_on_the_guest": 51}}, "-3": {"nearest_atoms_Å": {"N": [2.04, 2.05, 2.26], "Si": [2.66]}, "guest_off_its_site_Å": 0.89, "largest_move_of_a_host_atom_Å": 0.66, "the_cell's_moment_μB": 0, "highest_filled_orbital": {"eV": 1.71, "percent_on_the_guest": 46}, "lowest_empty_orbital": {"eV": 5.63, "percent_on_the_guest": 16}}}}, "HSE06": {"moments_and_shares": "Hirshfeld's and Voronoi's, in our DFT code", "nearest_atoms_of_the_replaced_atom_Å": {"N": [1.73, 1.74, 1.74, 1.75]}, "by_charge": {"+3": {"nearest_atoms_Å": {"N": [2.11, 2.13, 2.36, 2.81]}, "guest_off_its_site_Å": 1.57, "largest_move_of_a_host_atom_Å": 2.09, "the_cell's_moment_μB": 2, "moment_on_the_guest_μB": 0.44, "highest_filled_orbital": {"eV": 0.65, "percent_on_the_guest": 36}, "lowest_empty_orbital": {"eV": 2.69, "percent_on_the_guest": 42}}, "+1": {"nearest_atoms_Å": {"N": [1.87, 2.0, 2.03, 2.05, 2.27]}, "guest_off_its_site_Å": 0.36, "largest_move_of_a_host_atom_Å": 0.38, "the_cell's_moment_μB": 0, "highest_filled_orbital": {"eV": -0.04, "percent_on_the_guest": 14}, "lowest_empty_orbital": {"eV": 1.34, "percent_on_the_guest": 28}}, "0": {"nearest_atoms_Å": {"N": [1.97, 2.03, 2.03, 2.12, 2.22]}, "guest_off_its_site_Å": 0.35, "largest_move_of_a_host_atom_Å": 0.49, "the_cell's_moment_μB": 1, "moment_on_the_guest_μB": 0.3, "highest_filled_orbital": {"eV": 0.39, "percent_on_the_guest": 19}, "lowest_empty_orbital": {"eV": 2.02, "percent_on_the_guest": 29}}, "-1": {"nearest_atoms_Å": {"N": [1.99, 2.03, 2.03, 2.24, 2.28]}, "guest_off_its_site_Å": 0.37, "largest_move_of_a_host_atom_Å": 0.5, "the_cell's_moment_μB": 0, "highest_filled_orbital": {"eV": 1.09, "percent_on_the_guest": 26}, "lowest_empty_orbital": {"eV": 3.39, "percent_on_the_guest": 37}}, "-2": {"nearest_atoms_Å": {"N": [2.02, 2.03, 2.17, 2.21]}, "guest_off_its_site_Å": 0.38, "largest_move_of_a_host_atom_Å": 0.57, "the_cell's_moment_μB": 1, "moment_on_the_guest_μB": 0.45, "highest_filled_orbital": {"eV": 1.52, "percent_on_the_guest": 34}, "lowest_empty_orbital": {"eV": 3.33, "percent_on_the_guest": 43}}, "-3": {"nearest_atoms_Å": {"N": [2.03, 2.04, 2.22, 2.68]}, "guest_off_its_site_Å": 0.85, "largest_move_of_a_host_atom_Å": 0.62, "the_cell's_moment_μB": 0, "highest_filled_orbital": {"eV": 1.84, "percent_on_the_guest": 37}, "lowest_empty_orbital": {"eV": 6.47, "percent_on_the_guest": 3}}}}, "DD-RSH-CAM": {"moments_and_shares": "Hirshfeld's and Voronoi's, in our DFT code", "nearest_atoms_of_the_replaced_atom_Å": {"N": [1.73, 1.74, 1.74, 1.75]}, "by_charge": {"+3": {"nearest_atoms_Å": {"N": [2.12, 2.13, 2.4, 2.8]}, "guest_off_its_site_Å": 1.56, "largest_move_of_a_host_atom_Å": 2.13, "the_cell's_moment_μB": 2, "moment_on_the_guest_μB": 0.43, "highest_filled_orbital": {"eV": 0.5, "percent_on_the_guest": 32}, "lowest_empty_orbital": {"eV": 3.86, "percent_on_the_guest": 42}}, "0": {"nearest_atoms_Å": {"N": [1.96, 2.02, 2.03, 2.15, 2.22]}, "guest_off_its_site_Å": 0.35, "largest_move_of_a_host_atom_Å": 0.49, "the_cell's_moment_μB": 1, "moment_on_the_guest_μB": 0.27, "highest_filled_orbital": {"eV": 0.35, "percent_on_the_guest": 17}, "lowest_empty_orbital": {"eV": 3.17, "percent_on_the_guest": 26}}, "-1": {"nearest_atoms_Å": {"N": [1.99, 2.03, 2.09, 2.21]}, "guest_off_its_site_Å": 0.37, "largest_move_of_a_host_atom_Å": 0.46, "the_cell's_moment_μB": 2, "moment_on_the_guest_μB": 0.72, "highest_filled_orbital": {"eV": 0.71, "percent_on_the_guest": 29}, "lowest_empty_orbital": {"eV": 3.81, "percent_on_the_guest": 38}}, "-2": {"nearest_atoms_Å": {"N": [2.03, 2.04, 2.15, 2.22]}, "guest_off_its_site_Å": 0.34, "largest_move_of_a_host_atom_Å": 0.56, "the_cell's_moment_μB": 1, "moment_on_the_guest_μB": 0.47, "highest_filled_orbital": {"eV": 1.46, "percent_on_the_guest": 31}, "lowest_empty_orbital": {"eV": 4.61, "percent_on_the_guest": 44}}, "-3": {"nearest_atoms_Å": {"N": [2.04, 2.05, 2.23, 2.67]}, "guest_off_its_site_Å": 0.82, "largest_move_of_a_host_atom_Å": 0.61, "the_cell's_moment_μB": 0, "highest_filled_orbital": {"eV": 1.91, "percent_on_the_guest": 36}, "lowest_empty_orbital": {"eV": 7.59, "percent_on_the_guest": 3}}}}}, "structure": {"host": {"relaxed_in": "r²SCAN", "relaxed_by": "our DFT code", "cell": {"a": 7.753, "c": 5.62}, "sites": [["Si", "6c", 0.082, 0.5124, 0], ["Si", "6c", 0.0863, 0.8328, 0.2922], ["N", "2a", 0, 0, 0.2929], ["N", "2b", "1/3", "2/3", 0.9444], ["N", "6c", 0.0034, 0.6852, 0.0387], ["N", "6c", 0.0456, 0.3902, 0.2727]], "starting_structure": "a calculated one from the Materials Project"}, "defect_in_r²SCAN": {"supercell_vectors_Å": [[3.876, -6.714, 5.62], [-7.753, 0.0, 5.62], [-3.876, -6.714, -5.62]], "the_16_nearest_atoms_from_the_guest_by_charge_Å": {"+2": [["N", 1.27, 1.39, -0.29], ["N", -0.81, -1.25, -1.34], ["N", -0.18, -0.97, 1.78], ["N", -1.54, 1.32, 0.26], ["N", 2.03, -1.11, 0.24], ["Si", 2.76, 0.52, 0.08], ["Si", 1.37, -1.74, 1.79], ["Si", 0.84, 3.03, 0.11], ["Si", -1.31, -0.49, -2.83], ["Si", -0.6, -2.93, -1.09], ["Si", -1.49, 2.24, 1.73], ["Si", -2.5, 1.64, -1.13], ["N", -1.59, 1.19, -2.53], ["Si", -1.33, -0.49, 2.97], ["Si", 2.32, -2.25, -1.13], ["N", 0.03, 3.07, 1.62]], "+1, not settled": [["N", 1.26, 1.39, -0.3], ["N", -0.89, -1.29, -1.27], ["N", -1.56, 1.32, 0.27], ["N", -0.24, -1.04, 1.79], ["N", 2.01, -1.14, 0.26], ["Si", 2.71, 0.5, 0.09], ["Si", 1.3, -1.76, 1.8], ["Si", 0.82, 3.01, 0.13], ["Si", -1.34, -0.54, -2.77], ["Si", -1.51, 2.21, 1.74], ["Si", -2.53, 1.61, -1.1], ["N", -1.63, 1.15, -2.5], ["Si", -0.66, -2.95, -1.06], ["Si", -1.35, -0.53, 2.95], ["Si", 2.28, -2.27, -1.1], ["N", 0.0, 3.05, 1.65]], "0": [["N", 1.26, 1.38, -0.72], ["N", -1.58, 1.29, 0.14], ["N", -0.26, -1.1, 1.71], ["N", -0.75, -1.27, -1.54], ["N", 1.98, -1.12, 0.11], ["Si", 2.65, 0.54, -0.12], ["Si", 1.29, -1.76, 1.67], ["Si", 0.83, 2.91, -0.09], ["Si", -1.51, 2.2, 1.58], ["Si", -1.34, -0.53, 2.84], ["Si", -0.64, -2.91, -1.25], ["Si", -2.51, 1.61, -1.25], ["Si", -1.31, -0.53, -2.95], ["N", -1.63, 1.16, -2.68], ["N", 0.02, 3.02, 1.45], ["Si", 2.26, -2.25, -1.25]], "-1, not settled": [["N", -0.17, -0.98, -1.72], ["N", 0.53, -0.32, 1.95], ["N", -1.27, 1.69, 0.21], ["N", 1.61, 1.48, -0.43], ["Si", 1.84, -1.35, 1.69], ["N", 2.7, -0.95, 0.22], ["Si", -0.15, -2.6, -1.3], ["Si", -0.8, -0.12, 2.91], ["Si", -2.08, 1.96, -1.22], ["Si", -0.86, -0.19, -3.0], ["Si", 3.08, 0.74, -0.02], ["Si", -1.09, 2.55, 1.64], ["N", -0.95, -3.07, 0.17], ["N", -1.21, 1.49, -2.67], ["Si", 1.26, 3.08, -0.02], ["N", -2.36, -0.8, 2.49]], "-2": [["N", 0.26, -1.24, -1.58], ["N", -1.1, 1.68, 0.4], ["N", 0.6, -0.76, 2.01], ["N", 1.78, 1.33, -0.26], ["Si", -0.57, -0.36, -2.74], ["Si", -1.87, 1.83, -1.05], ["N", -0.99, 1.33, -2.49], ["Si", 0.1, -2.81, -1.12], ["Si", -0.59, -0.32, 3.03], ["Si", 2.02, -1.55, 1.82], ["N", 2.92, -1.12, 0.38], ["Si", -0.88, 2.43, 1.84], ["Si", 1.45, 2.92, 0.16], ["Si", 3.24, 0.57, 0.13], ["N", -0.73, -3.28, 0.33], ["N", -2.16, -0.98, 2.66]], "-3": [["N", -0.82, 1.81, 0.46], ["N", 0.77, -1.04, -1.59], ["N", 1.01, -0.51, 1.96], ["Si", -0.14, -0.14, -2.66], ["Si", -1.46, 2.01, -1.04], ["N", 2.19, 1.55, -0.29], ["Si", 0.52, -2.6, -1.13], ["N", -0.58, 1.57, -2.5], ["Si", -0.17, -0.11, 3.01], ["N", -0.32, -3.11, 0.32], ["Si", -0.47, 2.63, 1.83], ["Si", 2.41, -1.32, 1.79], ["N", -1.75, -0.77, 2.67], ["N", -2.96, 1.11, -1.17], ["N", 3.33, -0.91, 0.36], ["N", -1.73, -0.81, -2.96]]}}}, "notes": {"on all the methods": ["Charges from +3 to −3 were calculated, in a supercell of 84 atoms whose images lie 9.6 Å apart. There, at one mean-value k-point, away from Γ, VASP relaxed 185 defect structures with PBEsol, and then, with r²SCAN, the best at each charge that the defect held. A relaxation stops, often at its first step in the second functional, once it is predicted to gain under 4 meV more in the first or 8 meV in the second (16 after its first step), and that gain is counted. One that runs out of steps may have up to 50 meV left. The size correction (after Kumagai and Oba) uses a static permittivity of 7.6 to 7.8 by axis. Of the structures in PBEsol, 68 began from random distortions on the reported site, at charges of +3, +2, +1, 0, −1, −2 and −3, and 13 of these came to no usable end. Where PBEsol left other forms near the best there, the lowest few were relaxed in r²SCAN too. Last, eleven in PBEsol began from the best structure of a nearby charge. That stage, with its finds carried to nearby charges, lowered the first supercell's own state by 0.14 eV at −3. Each of two sites of Si had its own search through the charges. The numbers here are for the site Si1, on which the defect costs least in r²SCAN, to within 0.05 eV, at a charge of 0.", "The levels on the other site are only for information, and are from r²SCAN's energies in the first supercell, counted from HSE06's valence-band top. On Si2 it costs 0.03 eV more in mid-gap, and has (+2/+1) at 0.07 eV; (+1/0) at 0.81 eV; (0/−1) at 1.68 eV; (−1/−2) at 2.74 eV; (−2/−3) at 3.73 eV.", "Only the nearest neighbours are listed, so longer bonds may be left out.", "An element's sites are numbered in the order in which the structure lists them.", "Every value leaves out spin–orbit coupling, which in r²SCAN hardly changes the host's gap. It is strong in the 5d shell of Au, so any level or spin that involves that shell is less sure.", "The host was relaxed with its symmetry kept. On a coarser k-mesh that both codes took, VASP's gap with the supercell's PAW files differs from our DFT code's in HSE06 by +0.006 eV (+0.1%), and in DD-RSH-CAM by +0.043 eV (+0.6%). The conduction-band bottom is set by our DFT code's gap, so depths below it from VASP's cells would change by as much against VASP's own.", "DD-RSH-CAM's share of exact exchange comes from the electronic permittivity in r²SCAN, and wasn't made self-consistent. Fitted to the screening in the random-phase approximation on r²SCAN's bands, its inverse range is 1.46 Å⁻¹.", "The search can still miss a lower structure. In 91 settled defects of a random sample, twelve further random starting structures at each charge that they held lowered the least energy at some Fermi level by over 0.1 eV in 11, in r²SCAN's first supercell. The median of those falls was 0.4 eV (17% of the gap), and the largest 1.9 eV. Counting unstable charges too, 27 of 424 states fell by over 0.1 eV. This record's values include no such further random structures.", "At a charge of −3, the stage with random starts replaced the search's earlier state, for a gain of under 0.5 eV. That earlier state didn't go on to any larger supercell or hybrid, where it could be the lower. ", "To scale any error here, 0.1 eV is 1.6% of this crystal's gap in HSE06. The tests and other runs of ours that the methods' notes cite mostly used earlier builds of the programs."], "on r²SCAN": ["Aligned by the mean electrostatic potential, HSE06's valence-band top lies 0.71 eV below r²SCAN's, and its conduction-band bottom 0.09 eV above r²SCAN's, whose gap is 5.33 eV with the supercell's settings. Unless it is said below, a deep level stays put while those edges move, so its depth changes by that edge's shift.", "With r²SCAN, VASP also relaxed the states that are stable or nearly so in a larger supercell, of 168 atoms whose images lie 13.4 Å apart, and corrected them likewise. That changed their energies by +0.07 eV at +3, −0.10 eV at +2, −0.02 eV at +1, −0.04 eV at 0, −0.07 eV at −1, −0.09 eV at −2 and −0.14 eV at −3. The results include those changes, while the structures and the relaxation that follows a capture are the first cell's. Any other charge takes the change of the nearest one that was repeated. Counting from the valence-band top, the first cell alone gave (+2/+1) at 0.13 eV; (+1/0) at 0.95 eV; (0/−1) at 2.05 eV; (−1/−2) at 2.90 eV; (−2/−3) at 3.74 eV.", "At a charge of −1, with two unpaired electrons and 60% of the atoms' spin on one Au and one N, it has 4 N at 1.98 to 2.23 Å, where Si had 4 N at 1.74 Å, and lies 0.4 Å off the site. At a charge of −2, with one unpaired electron and 75% of the atoms' spin on one Au and one N, it has 4 N at 2.02 to 2.24 Å, where Si had 4 N at 1.74 Å, and lies 0.4 Å off the site. At a charge of 0, with one unpaired electron and 65% of the atoms' spin on one Au and one N, it has 5 N at 2.00 to 2.28 Å, where Si had 4 N at 1.74 Å, and lies 0.3 Å off the site. At a charge of +1, it has 4 N at 1.90 to 2.08 Å, where Si had 4 N at 1.74 Å, and lies 0.4 Å off the site. At a charge of −3, it has 3 N at 2.04 to 2.26 Å, where Si had 4 N at 1.74 Å (of which 1 N is now 2.70 Å away), and lies 0.9 Å off the site.", "At a charge of −1 the defect can capture an electron from the conduction-band bottom, which frees 3.26 eV. The atoms then move, by 4.8 amu^½ Å in mass-weighted distance, and give 0.66 eV to phonons, so the emission peaks at 2.60 eV. Of that relaxation, 0.25 eV is the correction for the cell's size, mostly for the ions' polarisation beyond it. The motion and its forces are only those within the cell. By the forces that set off that motion, the phonons' mean energy is 89 meV. That makes the band 0.57 eV wide at half its height in the cold, and 0.59 eV at 300 K. The two states' parabolas cross 2.5 eV up, which is the classical barrier to capture without light. Any error in HSE06's gap passes into these energies. Stiff modes rule the phonons' mean energy, and far softer ones the atoms' motion, so that Huang–Rhys factor can't be trusted. This isn't the light of a transition within Au's own d or f shells, which wasn't calculated. The electron is taken from its band's edge, though by this method it first traps itself in this crystal, by 0.35 eV, which would lower the zero-phonon line by as much. In our tests of an earlier version of this method in GaN, emission peaks were 0.15 to 0.9 eV too low, or 4 to 26% of its gap.", "Where Au has a partly filled d or f shell, its levels are less sure, since r²SCAN misplaces such a shell. The spin isn't settled, since in the first supercell, with two unpaired electrons the charge of +1 lies only about 0.01 eV higher than with none; and with no unpaired electrons the charge of −1 lies only about 0.01 eV higher than with two. That near the valence-band top, and at so high a charge, (+2/+1) may not lie in the gap at all, given the error of the correction for the cell's size.", "N₂ is taken as no richer than at 1000 K and 1 bar, and all else is at 0 K. With the Fermi level less than 0.39 eV below the conduction-band bottom its energy is below zero, so it would form until it had pushed the Fermi level back.", "At a charge of +3, where it isn't stable, the last carriers may be the band's own, which only so small a cell holds near the defect. The size correction reaches 2.2 eV in the first supercell, so the energy at a charge of +3 and −3 is less sure. The level (+2/+1) lies inside r²SCAN's own valence band, and would leave the gap if it moved with that edge to HSE06's. By this method, the last hole at a charge of +2 is bound hardly more deeply, if at all, than one that traps itself in the perfect crystal, which gains perhaps 0.29 eV with its self-interaction avoided. So it may belong or pass to the host, and that charge may not be stable. Its structure at a charge of +2 isn't described here, and may differ by bonds that are broken or made. HSE06 often makes so wide a gap too narrow, by a few tenths of an eV or, in the widest, by over 2 eV, so levels may lie further from one edge or both than is given, and one just inside the true gap may be missed. The edges' error also passes into the formation energies of charged states, and of those with a shallow or localised carrier.", "The chemical potentials rest on energies at 0 K in r²SCAN, by our DFT code, of the elements, the host and any competing phases, each relaxed within its symmetry and searched for lower magnetic states in small cells. Those phases were picked from lists of known and predicted crystals by earlier calculations and learned potentials' estimates, so one may have been missed. Unmeasured cells that seem to be only the host with a little of the guest weren't counted."], "on HSE06": ["Our DFT code then relaxed the perfect cell and twelve of the defect's structures in HSE06, on the same lattice. The perfect cell's atoms moved by up to 0.01 Å, which gained 0.01 eV, and the defect's structures were given the same moves beforehand. The valence-band top and the gap of 6.13 eV are HSE06's by our DFT code for the crystal's own cell, whose atoms were relaxed likewise, but on a k-mesh and with its symmetry kept. That hardly changed the gap.", "At each structure's end our DFT code searched for a lower electronic state, with the net spin free. The atoms were held in that search, so it can miss a state that is lower only once they have moved. For the states that count it found none more than 0.03 eV lower.", "At a charge of +1 the defect was also relaxed from the structure and spin that it first had in DD-RSH-CAM, which gave no clearly lower state that it holds tightly. At a charge of +1 the defect was also relaxed from this hybrid's state at a charge of 0, with a further hole put on another N nearby, which gave no clearly lower state with that hole trapped.", "With r²SCAN, VASP also relaxed the states that are stable or nearly so in a larger supercell, of 168 atoms whose images lie 13.4 Å apart, and corrected them likewise. That changed their energies by +0.07 eV at +3, −0.10 eV at +2, −0.02 eV at +1, −0.04 eV at 0, −0.07 eV at −1, −0.09 eV at −2 and −0.14 eV at −3. HSE06 wasn't run in that cell, and its energies at those charges are given the same changes. Any other charge takes the change of the nearest one that was repeated.", "As the Fermi level rises through the gap, the defect's charge goes from +3 to +1, then 0, then −1, then −2, then −3. (+3/+1) lies 0.35 eV above the valence-band top and 5.78 eV below the conduction-band bottom. It takes more than one electron at once (negative U), and there the charge +2 lies 0.61 eV higher. (+1/0) lies 0.58 eV above the valence-band top and 5.55 eV below the conduction-band bottom. (0/−1) lies 1.73 eV above the valence-band top and 4.40 eV below the conduction-band bottom. (−1/−2) lies 2.74 eV above the valence-band top and 3.40 eV below the conduction-band bottom. (−2/−3) lies 3.57 eV above the valence-band top and 2.56 eV below the conduction-band bottom.", "Counting from the valence-band top, the study from r²SCAN's energies, in the same gap, has (+2/+1) at 0.20 eV; (+1/0) at 0.94 eV; (0/−1) at 2.02 eV; (−1/−2) at 2.87 eV; (−2/−3) at 3.69 eV.", "At a charge of −1, it has 5 N at 1.99 to 2.28 Å, where Si had 4 N at 1.74 Å, and lies 0.4 Å off the site. At a charge of 0, with one unpaired electron and 61% of the atoms' spin on one N and one Au, it has 5 N at 1.97 to 2.22 Å, where Si had 4 N at 1.74 Å, and lies 0.4 Å off the site. At a charge of −2, with one unpaired electron and 70% of the atoms' spin on one Au and one N, it has 4 N at 2.02 to 2.21 Å, where Si had 4 N at 1.74 Å, and lies 0.4 Å off the site. At a charge of +1, it has 5 N at 1.87 to 2.27 Å, where Si had 4 N at 1.74 Å, and lies 0.4 Å off the site. At a charge of −3, it has 3 N at 2.03 to 2.22 Å, where Si had 4 N at 1.74 Å (of which 1 N is now 2.68 Å away), and lies 0.8 Å off the site.", "The defect's own relaxation in HSE06 gained 0.22 eV at +3, 0.07 eV at +2, 0.05 eV at +1, 0.03 eV at 0, 0.04 eV at −1, 0.03 eV at −2 and 0.02 eV at −3.", "At a charge of −1 the defect can capture an electron from the conduction-band bottom, which frees 3.40 eV. The atoms then move, by 10.3 amu^½ Å in mass-weighted distance, and give 1.43 eV to phonons, so the emission peaks at 1.96 eV. Of that relaxation, 0.25 eV is the correction for the cell's size, mostly for the ions' polarisation beyond it. The motion and its forces are only those within the cell. By the forces that set off that motion, the phonons' mean energy is 69 meV. That makes the band 0.74 eV wide at half its height in the cold, and 0.79 eV at 300 K. The two states' parabolas cross 0.67 eV up, which is the classical barrier to capture without light. Any error in HSE06's gap passes into these energies. Stiff modes rule the phonons' mean energy, and far softer ones the atoms' motion, so that Huang–Rhys factor can't be trusted. This isn't the light of a transition within Au's own d or f shells, which wasn't calculated. This hybrid's light, as it's calculated here, wasn't checked against measurement.", "Where Au has a partly filled d or f shell, its levels are less sure, since its starting structures and spins come from semilocal functionals, and a hybrid too can misplace such a shell.", "In the study in r²SCAN, the last hole at a charge of +3 is bound hardly more deeply, if at all, than one that traps itself in the perfect crystal, which gains perhaps 0.29 eV with its self-interaction avoided. So it may belong or pass to the host, and that charge may not be stable. HSE06 often makes so wide a gap too narrow, by a few tenths of an eV or, in the widest, by over 2 eV, so levels may lie further from one edge or both than is given, and one just inside the true gap may be missed.", "The search can miss holes that are trapped on separate anions, and the hybrid was given a further start for them only where its notes say so, on one choice of atoms. So a state with several holes may lie lower than any here, by some tenths of an eV or more, which would move or add levels on the valence band's side.", "A further hole began with its spin parallel to the others. "], "on DD-RSH-CAM": ["Our DFT code then relaxed the perfect cell and 13 of the defect's structures in DD-RSH-CAM, on the same lattice. The perfect cell's atoms moved by up to 0.02 Å, which gained 0.04 eV, and the defect's structures were given the same moves beforehand. The valence-band top and the gap of 7.26 eV are DD-RSH-CAM's by our DFT code for the crystal's own cell, whose atoms were relaxed likewise, but on a k-mesh and with its symmetry kept. That widened the gap by 0.02 eV. DD-RSH-CAM's share of exact exchange falls from 100% at short range to 25% at long range, which is the inverse of the crystal's electronic permittivity, and is half way between at 0.3 Å.", "At each structure's end our DFT code searched for a lower electronic state, with the net spin free. The atoms were held in that search, so it can miss a state that is lower only once they have moved. At a charge of +1 the state that counts is that search's, with opposed moments and no net spin, and lies 0.12 eV below the state with no net spin from which the search began, which is part of its gain on relaxing.", "At a charge of +1 the defect was also relaxed from the structure and spin that it first had in HSE06, which gave no clearly lower state that it holds tightly. At a charge of −1 the defect was also relaxed from the structure and spin that it first had in HSE06, which gave no clearly lower state that it holds tightly. At a charge of 0 the defect was also relaxed from this hybrid's state at a charge of −1, with a further hole put on another N nearby, which gave no clearly lower state with that hole trapped.", "With r²SCAN, VASP also relaxed the states that are stable or nearly so in a larger supercell, of 168 atoms whose images lie 13.4 Å apart, and corrected them likewise. That changed their energies by +0.07 eV at +3, −0.10 eV at +2, −0.02 eV at +1, −0.04 eV at 0, −0.07 eV at −1, −0.09 eV at −2 and −0.14 eV at −3. DD-RSH-CAM wasn't run in that cell, and its energies at those charges are given the same changes. Any other charge takes the change of the nearest one that was repeated.", "As the Fermi level rises through the gap, the defect's charge goes from +3 to 0, then −1, then −2, then −3. (+3/0) lies 1.21 eV above the valence-band top and 6.05 eV below the conduction-band bottom. It takes more than one electron at once (negative U), and there the charge +2 lies 1.05 eV higher and +1 lies 0.15 eV higher. (0/−1) lies 2.28 eV above the valence-band top and 4.98 eV below the conduction-band bottom. (−1/−2) lies 3.19 eV above the valence-band top and 4.07 eV below the conduction-band bottom. (−2/−3) lies 4.25 eV above the valence-band top and 3.01 eV below the conduction-band bottom.", "Counting from the valence-band top, the study from r²SCAN's energies, in HSE06's gap of 6.1 eV, has (+2/+1) at 0.20 eV; (+1/0) at 0.94 eV; (0/−1) at 2.02 eV; (−1/−2) at 2.87 eV; (−2/−3) at 3.69 eV. That puts (+2/+1) 5.94 eV, (+1/0) 5.19 eV, (0/−1) 4.11 eV, (−1/−2) 3.26 eV and (−2/−3) 2.44 eV below HSE06's conduction-band bottom.", "At a charge of −1, with two unpaired electrons and 57% of the atoms' spin on one Au and one N, it has 4 N at 1.99 to 2.21 Å, where Si had 4 N at 1.74 Å, and lies 0.4 Å off the site. At a charge of 0, with one unpaired electron and 65% of the atoms' spin on one N and one Au, it has 5 N at 1.96 to 2.22 Å, where Si had 4 N at 1.74 Å, and lies 0.4 Å off the site. At a charge of −2, with one unpaired electron and 73% of the atoms' spin on one Au and one N, it has 4 N at 2.03 to 2.22 Å, where Si had 4 N at 1.74 Å, and lies 0.3 Å off the site. At a charge of −3, it has 3 N at 2.04 to 2.23 Å, where Si had 4 N at 1.74 Å (of which 1 N is now 2.67 Å away), and lies 0.8 Å off the site. At a charge of +3, with two unpaired electrons and 71% of the atoms' spin on two N and one Au, it has 3 N at 2.12 to 2.40 Å, where Si had 4 N at 1.74 Å (of which 2 N are now 3.02 to 3.48 Å away), and lies 1.6 Å off the site, and one N atom has moved 2.1 Å off its site, and two N have formed a bond of 1.17 Å.", "The defect's own relaxation in DD-RSH-CAM gained 0.37 eV at +3, 0.26 eV at +2, 0.18 eV at +1, 0.04 eV at 0, 0.03 eV at −1, 0.04 eV at −2 and 0.05 eV at −3.", "At a charge of −1 the defect can capture an electron from the conduction-band bottom, which frees 4.07 eV. The atoms then move, by 4.3 amu^½ Å in mass-weighted distance, and give 0.81 eV to phonons, so the emission peaks at 3.26 eV. Of that relaxation, 0.26 eV is the correction for the cell's size, mostly for the ions' polarisation beyond it. The motion and its forces are only those within the cell. By the forces that set off that motion, the phonons' mean energy is 88 meV. That makes the band 0.63 eV wide at half its height in the cold, and 0.65 eV at 300 K. The two states' parabolas cross 3.3 eV up, which is the classical barrier to capture without light. Any error in DD-RSH-CAM's gap passes into these energies. Stiff modes rule the phonons' mean energy, and far softer ones the atoms' motion, so that Huang–Rhys factor can't be trusted. This isn't the light of a transition within Au's own d or f shells, which wasn't calculated. This hybrid's light, as it's calculated here, wasn't checked against measurement.", "Where Au has a partly filled d or f shell, its levels are less sure, since its starting structures and spins come from semilocal functionals, and a hybrid too can misplace such a shell.", "In the study in r²SCAN, the last hole at a charge of +3 is bound hardly more deeply, if at all, than one that traps itself in the perfect crystal, which gains perhaps 0.29 eV with its self-interaction avoided. So it may belong or pass to the host, and that charge may not be stable.", "The search can miss holes that are trapped on separate anions, and the hybrid was given a further start for them only where its notes say so, on one choice of atoms. So a state with several holes may lie lower than any here, by some tenths of an eV or more, which would move or add levels on the valence band's side.", "No charge more positive than +3 was calculated, though it may reach one, so a level may be missing, and the formation energy too high.", "A further hole began with its spin parallel to the others. "]}, "run_times": ["HSE06 single point, with a search for lower states, in our DFT code, 2 runs (84 atoms): 182 to 567 s each on 8 vCPUs (AMD EPYC, Intel Xeon).", "HSE06 relaxation, with a search for lower states, in our DFT code, 13 runs (84 atoms): 106 to 3,085 s each on 8 vCPUs (AMD EPYC, Intel Xeon).", "HSE06 band edges of the host in our DFT code (28 atoms): 16 s on 16 vCPUs (AMD EPYC).", "HSE06 relaxation of the host's own cell in our DFT code (28 atoms): 45 s on 8 vCPUs (AMD EPYC).", "HSE06 band edges of the host in our DFT code (28 atoms): 135 s on 8 vCPUs (Intel Xeon).", "DD-RSH-CAM single point, with a search for lower states, in our DFT code, 2 runs (84 atoms): 237 to 571 s each on 8 vCPUs (AMD EPYC, Intel Xeon).", "DD-RSH-CAM relaxation, with a search for lower states, in our DFT code, 14 runs (84 atoms): 117 to 9,458 s each on 8 vCPUs (AMD EPYC, Intel Xeon).", "DD-RSH-CAM band edges of the host in our DFT code (28 atoms): 34 s on 16 vCPUs (AMD EPYC).", "DD-RSH-CAM relaxation of the host's own cell in our DFT code (28 atoms): 90 s on 8 vCPUs (AMD EPYC).", "DD-RSH-CAM band edges of the host in our DFT code (28 atoms): 92 s on 8 vCPUs (AMD EPYC).", "HSE06 single point of a reference in our DFT code, 2 runs (1 to 2 atoms): 13 to 36 s each on 8 vCPUs (AMD EPYC).", "r²SCAN single point, with a search for lower states, in our DFT code, 7 runs (84 atoms): 33 to 250 s each on 8 vCPUs (AMD EPYC, Intel Xeon).", "r²SCAN single point of a reference in our DFT code, 2 runs (1 to 2 atoms): 3 to 6 s each on 8 vCPUs (AMD EPYC, Intel Xeon).", "G₀W₀ of the host in our DFT code (28 atoms): 11 s on 16 vCPUs (AMD EPYC).", "G₀W₀ of a doped supercell in our DFT code, 2 runs (84 atoms): 101 s each on 16 vCPUs (Intel Xeon)."]}